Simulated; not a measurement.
{"formula": "Sc6MoSb2", "space_group": "P-62m", "property": "electric field gradients and quadrupole couplings", "method": {"name": "r²SCAN", "program": "dft", "known_error": "In our tests on 74 crystals, 83 quadrupole couplings of various elements lay typically 10% from the measured ones, and within 25% four times in five, though small ones can be far off."}, "notes": ["The gradients are for atoms at rest. Vzz is the tensor's principal value of largest size. A coupling is the size of eQVzz/h, for the isotope's tabulated quadrupole moment Q (Stone, IAEA, INDC(NDS)-0833, 2021). A site's number counts its element's sites in the structure's order.", "Spin–orbit coupling is left out, which can move the gradients at and beside Sb. In our tests it moved some heavy elements' by next to nothing, and Bi's in Bi₂Se₃ by over half."], "caution": "Some of these results are doubtful; see the notes after them.", "values": {"sites": {"Sc1": {"Vzz_1e21_V_per_m2": -3.19, "asymmetry": 0.07, "isotope": "45Sc", "quadrupole_coupling_size_MHz": 17.0, "highest_NQR_line_MHz": 3.64}, "Sc2": {"Vzz_1e21_V_per_m2": 0.83, "asymmetry": 0.37, "isotope": "45Sc", "quadrupole_coupling_size_MHz": 4.39, "highest_NQR_line_MHz": 0.928}, "Mo": {"Vzz_1e21_V_per_m2": 11.2, "asymmetry": 0.0, "isotope": "95Mo", "quadrupole_coupling_size_MHz": 5.96, "highest_NQR_line_MHz": 1.79}, "Sb": {"Vzz_1e21_V_per_m2": 0.04, "asymmetry": 0.0, "Vzz_axis": "along c", "isotope": "121Sb", "quadrupole_coupling_size_MHz": 0.526, "highest_NQR_line_MHz": 0.158}}}, "structure": {"cell": {"a": 7.618, "c": 4.084}, "sites": [["Sc", "3f", 0.398, 0, 0], ["Sc", "3g", 0.7629, 0, 0.5], ["Mo", "1a", 0, 0, 0], ["Sb", "2d", "1/3", "2/3", 0.5]], "relaxed_in": "r²SCAN", "starting_structure": "a guess, made by putting other elements into another crystal's structure, and relaxing or resizing it with learned potentials"}, "ground_state": {"method": "r²SCAN", "program": "dft", "energy_above_hull_meV_per_atom": 0, "magnetic_order": "none"}, "notes_on_the_results": {"notes": ["By Löwdin's projections, Sb's p orbital along the axis of Vzz holds 1.39 electrons, and the two across it 1.39 each on average. These counts move charge from anions to cations, so they compare only between sites with like neighbours, and to about 0.03 electron. In our tests an imbalance of under 0.2 electron followed the gradient poorly.", "At Sc1, Sc2 and Mo, a coarser mesh of k-points may change the gradient by up to a quarter, or by 0.04 × 10²¹ V/m² where it is small."]}, "run_times": {"this_property": ["r²SCAN single point with electric field gradients (9 atoms, 2,420 k-points): 20 s on 16 vCPUs (AMD EPYC).", "r²SCAN single point with electric field gradients (9 atoms, 1,296 k-points): 41 s on 4 vCPUs (AMD EPYC).", "r²SCAN single point (9 atoms, 588 k-points): 33 s on 4 vCPUs (AMD EPYC).", "Together these used 10 vCPU-minutes."]}}